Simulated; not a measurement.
{"formula": "Ba7EuIr2O12", "space_group": "R32", "property": "Mössbauer parameters", "of": {"nucleus": "193Ir"}, "method": {"name": "r²SCAN", "program": "dft", "known_error": "These runs use the DFT code's usual PAW data, as the ground state did."}, "notes": ["The hyperfine field rests on the calculated magnetic order, leaves out its orbital and dipolar parts, which can be as large, and isn't given as a value. It has hardly been tested at this nucleus, and may be several times off.", "Spin–orbit coupling is left out, which can move the gradients at and beside Eu and Ir. In our tests it moved some heavy elements' by next to nothing, and Bi's in Bi₂Se₃ by over half.", "The gradients are those of the magnetic state, whose order, uneven filling of the orbitals or slight distortion can give a site a gradient or an asymmetry that the structure's symmetry forbids.", "The gradient at Ir depends on how its open d shell is filled, which spin–orbit coupling, left out here, can change. In our tests on four salts of Fe with nearly degenerate d orbitals, the splittings were mostly 1.6 to 3 times too large.", "Where the asymmetry is near 1, the signs and Vzz's axis say little.", "A range runs over a site's atoms, which the magnetic state makes differ.", "The remaining notes are on the crystal's structure and ground state.", "r²SCAN puts Eu's filled 4f levels too high, which narrows the gap of a compound of divalent Eu or closes it, and its volume can be 5% too small. It also binds trivalent Eu too weakly, by about 0.6 eV for each Eu atom beyond its usual error, in our test against measurement.", "Beside the open 4f shell of trivalent Ce, Eu or Yb, the gap in r²SCAN usually opens at the 4f levels, and was 4 to 8 times too narrow in our tests on five oxides.", "The magnetic orders were compared without spin–orbit coupling, which is strong on Ir, and can change which is lowest.", "r²SCAN can choose the wrong magnetic order, or give one to a crystal that really has none."], "caution": "The crystal's structure or ground state is in some doubt; see the notes after the results.", "structure": {"cell": {"a": 10.293, "c": 12.206}, "sites": [["Ba", "3a", 0, 0, 0], ["Ba", "9d", 0.3649, 0, 0], ["Ba", "9e", 0.6333, 0, 0.5], ["Eu", "3b", 0, 0, 0.5], ["Ir", "6c", 0, 0, 0.2598], ["O", "18f", 0.0207, 0.1737, 0.1602], ["O", "18f", 0.0201, 0.8473, 0.6384]], "relaxed_in": "r²SCAN", "starting_structure": "a guess, made by putting other elements into another crystal's structure, and relaxing or resizing it with learned potentials"}, "values": {"sites": {"Ir": {"isomer_shift_mm_per_s": {"from": -1.7, "to": -0.96}, "quadrupole_splitting_mm_per_s": {"from": 1.47, "to": 4.39}, "Vzz_1e21_V_per_m2": {"from": 9.5, "to": 26.0}, "asymmetry": {"from": 0.03, "to": 0.94}, "contact_hyperfine_field_T": null}}}, "ground_state": {"method": "r²SCAN", "program": "dft", "energy_above_hull_meV_per_atom": 8, "magnetic_order": "antiferromagnetic", "kind_of_order_is_decided_in_this_method": false}, "notes_on_the_results": {"notes": ["The parameters are for atoms at rest. Velocities are for the γ ray of 73 keV. The splitting has the sign of eQVzz, for the ground level's tabulated quadrupole moment Q of +751 mb (Stone, IAEA, INDC(NDS)-0833, 2021).", "At Ir the calculation gives a contact hyperfine field of size 5.9 to 31.0 T.", "By Löwdin's projections in the DFT code, Ir's d orbitals hold 7.05 electrons, and dxy + dx²−y² − (dxz + dyz)/2 − dz² is +0.37, with z along the axis of Vzz. These counts move charge from anions to cations, so they compare only between sites with like neighbours, and to about 0.03 electron. A positive imbalance makes Vzz more positive, but uneven p orbitals, which aren't counted, often outweigh it.", "The isomer shift is against Ir metal, from the density at the nucleus by a straight line that is fitted to the measured shifts of 7 sites. So few sites make the known error itself unsure, and five of them are complex ions, which we calculated in salts of our own choice.", "The remaining notes are on the crystal's structure and ground state.", "Its Eu has a moment of about 6 μB, which marks it as trivalent, or nearly so. The real trivalent ion has no moment in its ground state, since its orbital moment, which is left out here, cancels its spin. r²SCAN also puts its one empty majority-spin 4f level at or just above the Fermi level, which closes any real gap or makes it far too narrow.", "In its magnetic order, a distortion shifts atoms by up to 0.06 Å, which is averaged out in the structure that is given.", "We don't give the band gap with spin–orbit coupling, which is in doubt."]}, "run_times": {"this_property": ["r²SCAN single point with electric field gradients (88 atoms, 64 k-points, spin-polarised): 20 min on 60 vCPUs (Intel Xeon).", "r²SCAN single point (88 atoms, 64 k-points, spin-polarised): 85 min on 32 vCPUs (Intel Xeon).", "Together these used 66 vCPU-hours."]}}